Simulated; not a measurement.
{"formula": "C5H9Cl5MoNO2", "space_group": "P2_1", "property": "relaxed structure and formation energy", "method": {"name": "r²SCAN+rVV10", "program": "dft", "known_error": "On molecular and organic crystals with hydrogen in our tests, none with a Hubbard U, it put 14 formation energies 0.1 eV per atom below their measured enthalpies, and made volumes 5% too small, on average. Its competing phases and elements may have used any of our builds. Put on one zero, their energies agreed within 0.13 meV per atom in nine of ten, but about one magnetic run in fifty ended in another state."}, "notes": ["The hull is built from a list of measured and predicted phases of these elements, in the same method. Most of those were relaxed by a learned potential and then loosely by DFT, which in a few left the potential's cell as it was.", "In our tests the cohesive energies of 22 transition metals missed by 0.4 eV per atom on average, and a compound carries its elements' errors in proportion.", "The formation energy leaves out zero-point energy, which matters with so much hydrogen, and in our tests those of compounds rich in N–H bonds lay 0.06 to 0.19 eV per atom below their measured enthalpies.", "The cohesive energy is relative to free atoms, and not to free molecules.", "An organic compound can lie far above the hull and still keep, since its bonds change only over high barriers.", "The groups are judged by their atoms' distances, and leave out bonds to metals.", "A label such as H1 counts that element's sites, in the structure's order.", "Our list of phases has no other structure of this formula, so none was compared.", "Without a U, the gap in r²SCAN+rVV10 of a compound with moments on an open d shell can be several times too narrow.", "r²SCAN+rVV10 can choose the wrong magnetic order, or give one to a crystal that really has none."], "caution": "Some of these results are doubtful; see the notes after them.", "values": {"formation_energy_eV_per_atom": -0.615, "energy_above_hull_meV_per_atom": 144, "cohesive_energy_eV_per_atom": 4.21, "band_gap_eV": 1.8, "gap_is_direct": false, "least_direct_gap_eV": 2.09, "density_g_per_cm3": 2.17, "volume_Å3_per_atom": 12.91, "magnetic_order": "ferromagnetic", "kind_of_order_is_decided_in_this_method": false, "net_moment_μB_per_formula_unit": 1.0, "covalent_groups_of_non_metals_per_formula_unit": {"C5H9ClNO": 1}, "dimensions_of_bonding": 0, "is_polar": true, "nearest_neighbours_Å": {"N–H": 1.03, "H–C": 1.09, "C–O": 1.19, "Mo–O": 1.65, "C–Cl": 1.77, "Mo–Cl": 2.34}, "neighbours": {"N": "2 H at 1.03 Å (107° apart) and 2 C at 1.51 and 1.52 Å (C–N–C 109°)", "H1, H2, H3, H5, H7, H8 and H9": "1 C at 1.09 Å", "H4 and H6": "1 N at 1.03 Å, facing 1 Cl at 2.42 Å (N–H···Cl 141 to 152°)", "Mo": "1 O at 1.65 Å and 5 Cl (4 at 2.34 to 2.38 and 1 at 3.12 Å)", "C1": "2 H at 1.09 Å (110° apart), 1 N at 1.52 Å and 1 C at 1.52 Å (N–C–C 104°)", "C2 and C3": "2 H at 1.09 Å (108° apart) and 2 C at 1.52 to 1.54 Å (C–C–C 103°)", "C4": "1 O at 1.19 Å, 1 C at 1.51 Å (O–C–C 126°) and 1 Cl at 1.77 Å", "C5": "1 H at 1.09 Å, 2 C at 1.51 and 1.54 Å and 1 N at 1.51 Å", "O1": "1 C at 1.19 Å", "O2": "1 Mo at 1.65 Å", "Cl1, Cl2 and Cl3": "1 Mo at 2.34 to 2.38 Å", "Cl4": "1 C at 1.77 Å", "Cl5": "2 Mo at 2.38 and 3.12 Å (124° apart)"}, "lowest_mixture_of_other_formulas": [{"formula": "(NH4)2MoCl6", "space_group": "I4/mmm", "share_of_atoms": 0.37, "formation_energy_eV_per_atom": -0.875, "structure_is_by_analogy": true}, {"formula": "(H3O)Cl·2H2O", "space_group": "Cc", "share_of_atoms": 0.304, "formation_energy_eV_per_atom": -1.036, "structure_is_from": "the Materials Project"}, {"formula": "C", "share_of_atoms": 0.211}, {"formula": "MoCl3", "space_group": "C2/m", "share_of_atoms": 0.079, "formation_energy_eV_per_atom": -1.265, "structure_is_from": "the Materials Project"}, {"formula": "CH4", "space_group": "I-43m", "share_of_atoms": 0.03, "formation_energy_eV_per_atom": -0.258, "structure_is_from": "the Materials Project"}, {"formula": "MoO2", "space_group": "P2_1/c", "share_of_atoms": 0.006, "formation_energy_eV_per_atom": -2.156, "structure_is_from": "the Materials Project"}], "energy_above_that_mixture_meV_per_atom": 144}, "measured": ["Measured at 100 K: a = 8.018 Å, b = 6.619 Å, c = 11.511 Å and β = 97.14° (Bortoluzzi et al., Dalton transactions, 2015; COD 7035126). The relaxed volume is 2.0% smaller. In the measured cell, the relaxed fractional coordinates put every atom but H within 0.10 Å of its measured place, and every H within 0.22 Å. A measured place of H is often rough, above all where it was found with X-rays, which hardly see H and put it too near the atom that it is bonded to.", "Measured: volume 13.18 Å³/atom (100 K, diffraction)."], "structure": {"cell": {"a": 7.994, "b": 6.532, "c": 11.443, "beta": 96.25}, "sites": [["N", "2a", 0.1427, 0.0051, 0.2106], ["H", "2a", 0.0391, 0.8751, 0.6475], ["H", "2a", 0.049, 0.298, 0.1606], ["H", "2a", 0.0664, 0.6129, 0.6161], ["H", "2a", 0.0853, 0.8644, 0.1987], ["H", "2a", 0.1085, 0.6071, 0.8304], ["H", "2a", 0.2146, 0.0245, 0.142], ["H", "2a", 0.2176, 0.1918, 0.4831], ["H", "2a", 0.2667, 0.3353, 0.3604], ["H", "2a", 0.3849, 0.0113, 0.3103], ["Mo", "2a", 0.3825, 0.0802, 0.8563], ["C", "2a", 0.009, 0.1696, 0.2114], ["C", "2a", 0.01, 0.222, 0.3407], ["C", "2a", 0.1955, 0.2045, 0.3878], ["C", "2a", 0.2162, 0.8246, 0.3968], ["C", "2a", 0.2529, 0.011, 0.3262], ["O", "2a", 0.0949, 0.7187, 0.3805], ["O", "2a", 0.3223, 0.8577, 0.7979], ["Cl", "2a", 0.1294, 0.1899, 0.9296], ["Cl", "2a", 0.3239, 0.3108, 0.7009], ["Cl", "2a", 0.3311, 0.5714, 0.1784], ["Cl", "2a", 0.3705, 0.7875, 0.5178], ["Cl", "2a", 0.478, 1.0057, 0.0559]], "relaxed_in": "r²SCAN+rVV10", "before_relaxation": {"source": "a measured one from the Crystallography Open Database", "space_group": "P2_1", "cell": {"a": 8.018, "b": 6.619, "c": 11.511, "beta": 97.14}, "sites": [["N", "2a", 0.1386, 0, 0.2077], ["H", "2a", 0.0287, 0.8621, 0.6556], ["H", "2a", 0.0359, 0.2831, 0.16], ["H", "2a", 0.0558, 0.6283, 0.6231], ["H", "2a", 0.105, 0.875, 0.19], ["H", "2a", 0.1057, 0.6155, 0.8249], ["H", "2a", 0.211, 0.021, 0.156], ["H", "2a", 0.219, 0.1927, 0.4677], ["H", "2a", 0.2652, 0.3214, 0.357], ["H", "2a", 0.3716, 0.0134, 0.3097], ["Mo", "2a", 0.3888, 0.0816, 0.8584], ["C", "2a", 0.007, 0.1659, 0.2071], ["C", "2a", 0.0123, 0.2226, 0.3354], ["C", "2a", 0.2011, 0.2042, 0.3813], ["C", "2a", 0.2157, 0.827, 0.3932], ["C", "2a", 0.2507, 0.0093, 0.3228], ["O", "2a", 0.0965, 0.7187, 0.3764], ["O", "2a", 0.331, 0.862, 0.8012], ["Cl", "2a", 0.1356, 0.184, 0.9287], ["Cl", "2a", 0.3256, 0.3006, 0.6999], ["Cl", "2a", 0.3267, 0.5737, 0.1732], ["Cl", "2a", 0.3653, 0.7938, 0.518], ["Cl", "2a", 0.4831, 0.9987, 0.0571]]}}, "notes_on_the_results": {"notes": ["DFT reaches this structure both by itself and after a learned potential has taken the relaxation's first steps. No distortion of lower symmetry was looked for, except any that an order of spins or orbitals brings, so the crystal may be unstable against one.", "The lowest orders that were compared lie within 1 meV per magnetic atom of each other, so in this method the crystal would order only below about 10 K, if at all, unless other pairs of spins couple more strongly.", "Through its 1 O and 5 Cl, Mo shares corners with 2 Mo (Mo–Cl–Mo 124°). That count leaves out N and C.", "The strongest bonds, judged by their lengths, form separate C₅H₉ONCl and MoOCl₄ groups, and the shortest contact between those is H–Cl at 2.42 Å. Between atoms other than H it is C–O at 2.91 Å.", "The formation energy is relative to N₂ molecules, H₂ molecules, bcc Mo, graphite, O₂ molecules and Cl₂ molecules.", "The relaxed crystal is itself among the listed phases, and the Materials Project or the COD lists a sample in its space group.", "The magnetic order is undecided, since the lowest states are too close to rank with confidence.", "The band gap runs from the top of the valence bands at the zone-boundary point k = (0.5, 0, −0.5) in the majority spin to the bottom of the conduction bands at a point near k = (0.25, 0, 0.28) in the other. At their nearest, the two edges' k-points lie 0.24 Å⁻¹ apart. The least direct gap within one spin lies at the zone-boundary point k = (0.5, 0, −0.5). Here k is in the reciprocal axes of the conventional cell."]}, "run_times": {"relaxation_and_ground_state": ["The learned potential PET-MAD, first guess at the structure, which DFT may not use (46 atoms): 30 s on 4 vCPUs (Intel Xeon).", "r²SCAN+rVV10 single point, 16 runs: from 8 s (46 atoms, 12 k-points, light settings) to 30 s (92 atoms, 9 k-points, spin-polarised, light settings) on 16 vCPUs (AMD EPYC), summing to 5.0 min.", "r²SCAN+rVV10 relaxation, 4 runs (46 atoms, spin-polarised): from 49 s (12 k-points, 10 steps) to 79 s (18 k-points, 12 steps) on 16 vCPUs (AMD EPYC), summing to 4.2 min.", "r²SCAN+rVV10 single point with band energies, 2 runs (46 atoms, 72 k-points, spin-polarised): 1.9 min (bands at 45 k-points) and 2.6 min (bands at 59 k-points) on 16 vCPUs (AMD EPYC).", "Together these used 3.7 vCPU-hours."]}}